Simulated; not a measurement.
{"formula": "La7In3", "space_group": "Immm", "property": "orbital make-up of the electronic states", "method": {"name": "r²SCAN, with Löwdin's projections of the states", "program": "our DFT code", "known_error": "In our tests on 61 crystals, our DFT code and VASP agreed within 0.05 eV on a centre and 1 point on a share nine times in ten, but another choice of orbitals often changes a share by 10 to 60% of itself, and typically moves a centre by 0.1 eV, or by 0.3 for an early metal's d and 0.7 for a metal's p."}, "notes": ["Our DFT code projects the states on free atoms' orbitals, made orthogonal by Löwdin's method, and our own script averages over energy, so counts and shares are approximate.", "A shell's centre is the mean energy of the middle 80% of its filled states, over all its element's atoms, and its marks are the means around their 10% and 90% points. Its count includes its share of the bonds, so a formally empty shell has one too.", "Energies are from the Fermi level, and states are counted down to −12 eV, or −17 for La 5d, In 5s and In 5p. A shell may have gaps between its marks, so its centre is a mean and needn't be a level. Weight in a distant band can pull a mark far out, and the centre too.", "Densities of states are of both spins, and are converged to about 5%, except beside narrow peaks and in dips. Those at the Fermi level are averaged over about 0.1 eV, so beside a steep edge they take in its tail.", "The rest of the states lies in shells that aren't named, such as most elements' outer s, or in no orbital, as between the atoms. Most metals' empty p shells aren't projected on, so their neighbours' counts and shares take in part of that weight.", "The d shell of La is wide enough to take in part of the neighbours' states, so its weight in the filled states and at the Fermi level can be too high.", "The f shell of La is empty in the free atom, so its count is mixed in from other states, and its weight in the filled states and at the Fermi level depends much on the projection.", "These states are calculated without spin–orbit coupling, which would split In 5p."], "values": {"filled_shells": {"La 5d": {"electrons_per_atom": 2.2, "centre_eV": -1.15, "lower_mark_eV": -3.8, "upper_mark_eV": -0.2}, "La 4f": {"electrons_per_atom": 0.1, "centre_eV": -0.77, "lower_mark_eV": -2.3, "upper_mark_eV": -0.1}, "In 5s": {"electrons_per_atom": 1.2, "centre_eV": -5.21, "lower_mark_eV": -5.6, "upper_mark_eV": -4.5}, "In 5p": {"electrons_per_atom": 2.1, "centre_eV": -1.24, "lower_mark_eV": -2.1, "upper_mark_eV": -0.5}}, "states_at_the_fermi_level_per_eV_per_atom": 0.99, "mean_states_per_eV_per_atom_in_ranges_from_the_fermi_level": {"−1.5 to 0 eV": 1.13, "−0.3 to 0 eV": 0.92, "0 to 0.3 eV": 0.98, "0 to 1.5 eV": 1.25}, "shares_at_the_fermi_level_percent": {"La 5d": 74, "In 5p": 10, "La 4f": 8, "In 5s": 1, "the rest": 7}, "states_at_the_fermi_level_per_eV_per_atom_of_its_element": {"La 5d": 1.04, "La 4f": 0.12, "In 5s": 0.018, "In 5p": 0.33}}, "structure": {"cell": {"a": 5.549, "b": 7.088, "c": 16.586}, "sites": [["La", "2a", 0, 0, 0], ["La", "4j", 0.5, 0, 0.2947], ["La", "8l", 0, 0.2224, 0.4004], ["In", "2d", 0.5, 0, 0.5], ["In", "4i", 0, 0, 0.1977]], "relaxed_in": "r²SCAN", "starting_structure": "a calculated one from the Alexandria database"}, "ground_state": {"method": "r²SCAN", "program": "our DFT code", "energy_above_hull_meV_per_atom": 9, "magnetic_order": "none"}, "notes_on_the_results": {"notes": ["Within 1.5 eV of the Fermi level the density of states, per eV and atom and averaged over about 0.1 eV, is highest (2.03) at the upper end of that range. Within 1.5 eV of the Fermi level it is lowest (0.81) at −1.45 eV."]}, "run_times": {"this_property": ["Our DFT code, r²SCAN single point with density of states (10 atoms, 7×7×7 k-mesh, 13×13×13 k-mesh for the density of states): 65 s on 16 vCPUs (AMD EPYC)."]}}